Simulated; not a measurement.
{"property": "binding of a point defect to a dislocation", "host": "C", "host_structure": "diamond-cubic", "dislocation": "perfect 60° dislocation", "burgers_vector": "1/2⟨110⟩, 2.52 Å long", "line": "⟨110⟩", "glide_plane": "{111}", "form": "glide set, with a 5/7 ring and its core atoms paired along the line (rings as seen along the line)", "defect": "Co in place of C", "series": ["Substitutes for C, and its vacancy, at the perfect 60° dislocation (glide set) in diamond, by defect", "Co in place of C at the dislocations of diamond, by dislocation", "Substitutional Co at the perfect 60° dislocation (glide set) in diamond-cubic elements, by host"], "definition": "The defect's energy in the perfect crystal less that at its best place found at the core, each over the same cell without it, so that a positive value means attraction. The defect is defined by the atoms added and removed, and may take any shape. The main value has the Fermi level at the middle of each method's own gap, and on each side the charge that HSE06 makes stable there, among those found. The cores' own bands keep their filling.", "cell": "A periodic cell of 576 atoms, 10.1 Å long along the line, has two straight dislocations of opposite sign. Each lies 12 Å from the nearest other, and the cell was strained to cancel its mean stress, except along the line. They were begun undissociated, and the cell is too small for widely split partials. One dislocation takes the defect.", "method": "Plane-wave PAW DFT in our DFT code, at 0 K, with no vibrations or spin–orbit coupling. Every run has a cutoff of 330 eV (the middle of its fade, and below the program's default for many elements) and Gaussian smearing of 0.01 eV. r²SCAN relaxed the structures, at its own lattice. The values in HSE06 and a dielectric-dependent r²SCAN hybrid (17.3% exact exchange, which is 1/ε∞ in r²SCAN) are single points on those. Each supercell's energy follows our DFT code's search for lower electronic states, magnetic ones included. The reference is a perfect supercell of 576 atoms with the same length along the line. Forces are under 0.02 eV/Å, at the k-point (¼, ¼, ¼). Charged cells have Kumagai and Oba's correction, with r²SCAN's static permittivity (a mean of 5.8), and the two cells are aligned by the potential at the atoms farthest from the cores. A charge counts only where our own test finds its carriers bound to the defect, and not spread through the cell or along a core. A carrier that only a hybrid's own relaxation would trap is missed.", "search": "At the core the learned potential PET-OMat made 79 relaxations, from unlike sites and from random leaps. At each charge of the main search another learned potential relaxed 59 starts. DFT relaxed 11 structures: the lowest of those and some sites picked for their strain or bonding, and at other charges its own lowest. The perfect crystal was searched likewise, with 5 in DFT.", "known_errors": "This kind of calculation missed its small check against measurements. In Si, r²SCAN binds neutral O 44% and neutral B 90% more strongly than measured, and neutral Au 53% more weakly, though measurements average over sites. A weaker check of sites, mostly against images of nitride alloys, passed with 9 of 10: in eight cases in GaN, AlN and diamond (four from one experiment) r²SCAN puts the solute on the observed side of the core, as its size alone would, and in GaN it picks the dislocation that gathers more Al, but not the one that gathers more Mg. Binding energies in other hosts, and the charge levels, are unchecked. In 15 repeats, a cell with 1.8 times the atoms changed r²SCAN's binding by 0.025 eV (3%) on average, and by up to 0.08 eV (20%) for a charged dopant in GaAs. In 5, a longer line changed it by 0.016 eV (1%) on average. In 29 random cases, two searches from different seeds, one twice as wide and neither with exchanges of atoms, gave main values within 0.05 eV in 25. For a vacancy and an interstitial in SiC they differed by 0.6 and 0.7 eV (19 and 66%). In 6 cases the energy at some charge differed by over 0.1 eV, so the other charges and the levels are less sure. On 67 bindings in 14 semiconductors, r²SCAN in VASP differed by 0.024 eV (2%) on average, and at most by 0.18 eV (43%), for Cu in InP. That leaves out five in which VASP ended in another spin state, and those in which it gave no value. In 58 tests of r²SCAN, PBEsol and RPBE on small cells, these settings gave forces within 0.5% of those at 600 eV with the default cores.", "charge": {"at_the_core": -1, "in_the_perfect_crystal": 0}, "binding_energy_eV": {"r²SCAN": 4.56, "HSE06": 4.88, "dielectric-dependent r²SCAN hybrid": 5.0}, "agreement": "All find attraction. They span 0.44 eV, or 9% of their mean size.", "by_charge": {"+1": {"r²SCAN at the core": "4 C at 1.76–1.91 Å, 0.0 μB", "r²SCAN in the perfect crystal": "4 C at 1.74 Å, 0.0 μB", "binding_eV": {"r²SCAN": 3.2, "HSE06": 3.13}}, "0": {"r²SCAN at the core": "4 C at 1.78–1.89 Å, 1.0 μB", "r²SCAN in the perfect crystal": "4 C at 1.73–1.75 Å, 1.0 μB", "binding_eV": {"r²SCAN": 4.53, "HSE06": 4.62}}, "−1": {"r²SCAN at the core": "4 C at 1.78–1.90 Å, 2.0 μB", "r²SCAN in the perfect crystal": "4 C at 1.75 Å, 2.0 μB", "binding_eV": {"r²SCAN": 5.33, "HSE06": 5.51}}, "−2": {"r²SCAN at the core": "4 C at 1.80–1.93 Å, 1.0 μB, but not stable while the clean core is neutral, so the core itself may hold these carriers", "r²SCAN in the perfect crystal": "4 C at 1.76–1.77 Å, 3.0 μB"}}, "charge_levels": {"about": "Transitions between the charges that count, in eV above the perfect crystal's valence edge, so with no shallow, hydrogen-like ones. HSE06 has only the charges that r²SCAN makes stable, or nearly so, in or near its gap, at the core or in the crystal. The core's are given only within the window in which the clean core stays neutral, as judged by the clean array's bands and by opening a bond to trap two carriers. Here it's narrowed by a deeper trap, which separate runs found by relaxing a guest's charged form without the guest.", "r²SCAN": {"crystal's_gap": 4.38, "in_the_perfect_crystal": {"+1/0": 1.6, "0/−1": 2.96, "−1/−2": 4.2}, "window": [0.06, 3.38], "at_the_core": {"+1/0": 0.27, "0/−1": 2.15}, "binding_eV_with_the_Fermi_level_at_the_window's_ends": [3.2, 5.33]}, "HSE06": {"crystal's_gap": 5.29, "in_the_perfect_crystal": {"+1/0": 1.86, "0/−1": 3.27, "−1/−2": 4.59}, "window": [0.05, 4.2], "at_the_core": {"+1/0": 0.36, "0/−1": 2.38}, "binding_eV_with_the_Fermi_level_at_the_window's_ends": [3.13, 5.51]}}, "by_place": {"about": "r²SCAN's binding at each unlike place that it relaxed, with the charge 0 there and in the perfect crystal.", "columns": ["x from the core's middle (Å)", "y", "the clean site's volume (% over the crystal's)", "nearest atoms", "binding (eV)"], "rows": [[-0.4, -1.6, 23.7, "4 C at 1.78–1.89 Å", 4.53], [-0.4, -1.6, 22.0, "4 C at 1.77–1.90 Å", 4.48], [1.0, -1.2, 16.9, "4 C at 1.79–1.88 Å", 3.98], [-1.2, 2.9, -11.4, "5 C at 1.72–2.04 Å", 0.32], [-5.2, 7.0, -0.2, "4 C at 1.73–1.75 Å", 0.15, "between the dislocations"]]}, "structures_in_r²SCAN": {"about": "Of the main states. Atoms are given in Å from the guest, with z along the line, and at the core y normal to {111}. The crystal's nearest neighbours are 1.54 Å apart. A Löwdin charge depends on its basis, and suits only a comparison of the two places.", "clean_core": {"period_ang": 5.03, "in_5.03_ang_of_line": {"rings_of_3_4_5_or_7_atoms": {"5": 5, "7": 6}, "atoms_without_their_four_usual_neighbours": {}}, "shortest_and_longest_bonds_ang": {"C–C": [1.45, 1.84]}, "least_and_greatest_bond_angle_deg": [93, 139]}, "at_the_core": {"ang_from_the_core's_middle": 1.6, "side": "away from the extra half-plane (stretched)", "clean_site's_Voronoi_volume_percent_over_the_crystal's": 23.7, "clean_site's_neighbours": {"C": 4}, "electron's_potential_energy_at_the_clean_site_over_the_far_atoms'_eV": -0.64, "nearest_atoms": "4 C at 1.78–1.90 Å", "ang_off_its_site": 0.17, "host_atoms_that_moved_over_0.3_bonds": 0, "Lowdin_charge_e": 0.94, "moment_added_to_the_cell_muB": 2.0, "guest's_Hirshfeld_moment_muB": 1.38, "charge_correction_eV": 0.19, "atoms": ["Co 0.00 0.00 0.00", "C -1.09 0.43 1.33", "C -1.14 0.50 -1.37", "C -0.06 -1.88 0.12", "C 1.82 0.47 0.28", "C -0.19 -0.08 -2.44", "C 2.38 -0.16 -1.00", "C -0.16 -0.09 2.58", "C -1.31 1.93 1.21", "C 0.69 -2.29 -1.11", "C 0.69 -2.29 1.40"]}, "in_the_perfect_crystal": {"nearest_atoms": "4 C at 1.73–1.75 Å", "ang_off_its_site": 0.1, "host_atoms_that_moved_over_0.3_bonds": 0, "Lowdin_charge_e": 0.88, "moment_added_to_the_cell_muB": 1.0, "guest's_Hirshfeld_moment_muB": 0.5, "relaxation_volume_from_the_cell's_pressure_ang3": 7.9, "atoms": ["Co 0.00 0.00 0.00", "C 0.79 -0.71 1.36", "C -0.07 1.73 -0.11", "C 0.76 -0.63 -1.44", "C -1.63 -0.63 -0.07", "C -0.03 -0.08 2.48", "C 1.42 2.03 -0.08", "C -0.78 2.04 1.19", "C 2.17 -0.08 1.21", "C -2.24 -0.07 1.20", "C 2.16 -0.07 -1.34", "C -0.78 2.06 -1.36", "C 0.71 -2.18 1.23", "C -0.03 -0.06 -2.60", "C -2.24 -0.06 -1.34", "C -1.51 -2.14 -0.07", "C 0.70 -2.14 -1.34"]}}, "run_times": ["r²SCAN relaxation of the host alone in the dipole's cell, with a search for lower electronic states, in our DFT code (576 atoms): 324 s on 8 vCPUs (AMD EPYC).", "a search of a defect's sites and shapes, with the learned potential PET-OMat, 2 runs (576 atoms): 329 to 784 s each on 16 vCPUs (AMD EPYC).", "r²SCAN relaxation of the defect in the dipole's cell, with a search for lower electronic states, in our DFT code, 11 runs (576 atoms): 24 to 34 s each on one H100.", "relaxations with a learned potential, and not DFT, 8 runs (576 atoms): 8 to 32 s each on one shared H100.", "HSE06 single point of the defect in the dipole's cell, with a search for lower electronic states, in our DFT code, 4 runs (576 atoms): 47 to 84 s each on one H100.", "HSE06 single point of the host alone in the dipole's cell, with a search for lower electronic states, in our DFT code (576 atoms): 25 s on one H200.", "r²SCAN relaxation of carriers that the clean core traps, in the dipole's cell, with a search for lower electronic states, in our DFT code, 2 runs (576 atoms): 323 to 1,879 s each on 8 vCPUs (AMD EPYC).", "dielectric-dependent r²SCAN hybrid single point of the defect in the dipole's cell, with a search for lower electronic states, in our DFT code (576 atoms): 85 s on one H100.", "dielectric-dependent r²SCAN hybrid single point of the host alone in the dipole's cell, with a search for lower electronic states, in our DFT code (576 atoms): 32 s on one H200.", "r²SCAN relaxation of the host alone in the perfect supercell, with a search for lower electronic states, in our DFT code (576 atoms): 261 s on 8 vCPUs (AMD EPYC).", "r²SCAN relaxation of the defect in the perfect supercell, with a search for lower electronic states, in our DFT code, 5 runs (576 atoms): 18 to 27 s each on one H100.", "HSE06 single point of the defect in the perfect supercell, with a search for lower electronic states, in our DFT code, 4 runs (576 atoms): 28 to 58 s each on one H100.", "HSE06 single point of the host alone in the perfect supercell, with a search for lower electronic states, in our DFT code (576 atoms): 25 s on one H200.", "dielectric-dependent r²SCAN hybrid single point of the defect in the perfect supercell, with a search for lower electronic states, in our DFT code (576 atoms): 57 s on one H100.", "dielectric-dependent r²SCAN hybrid single point of the host alone in the perfect supercell, with a search for lower electronic states, in our DFT code (576 atoms): 42 s on one H200."]}